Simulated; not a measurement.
{"series": "Permittivity and gap: perovskite SrHfO₃ with 1 M for Hf in 8 formula units, stress-free", "what_changes": "M", "about": "These values are gathered from the members' own records, and the series may have further members that aren't given here. A pair of members is compared in the methods that have both. The methods disagree on it if two put it in opposite orders, each by more than any stated margin, and it's otherwise too close to tell if one is within that margin. Signs are counted likewise. A percentage is null where the mean size is within the margin. Agreement between methods doesn't show that they're right.", "quantities": [{"quantity": "1000 over the mean static permittivity", "methods_and_checks": ["DFT in VASP at 0 K, in small ordered cells, from structures that the learned potential PET-MAD proposed. Each functional has its own relaxations. A ferroelectric cell's permittivity is that of one frozen domain. So a dopant or strain that makes it more polar can lower it here, and yet raise it at room temperature, by bringing the Curie point nearer. No such permittivity has a check against measurements. Of the checks against measurements that bear on such cells, r²SCAN+rVV10 passed 2 and missed 1, as the members' records say. It missed the check of changes with doping and alloying. A doped cell is one arrangement in one shape of cell, either of which can decide the sign of a change."], "members": [{"member": "C", "note": "By formal charges, its ions' shifts give a polarisation in µC/cm² of 24.3 in r²SCAN+rVV10, 23.9 in PBEsol and 24 in the LDA.", "r²SCAN+rVV10": 43.2, "PBEsol": 39.7, "LDA": 42.8}, {"member": "Ce", "r²SCAN+rVV10": 34.4, "PBEsol": 31.8, "LDA": 34.3}, {"member": "Ge", "note": "Its own record lists a doubt.", "r²SCAN+rVV10": 32.2, "PBEsol": 30.4, "LDA": 32.5}, {"member": "Si", "r²SCAN+rVV10": 29.1, "PBEsol": 25.7, "LDA": 27.6}], "agreement": {"margin": 0.5, "all methods": {"on_each_member's_sign": {"agree": 4, "disagree": 0}, "on_each_pair's_order": {"agree": 6, "disagree": 0}}, "PBEsol against r²SCAN+rVV10": {"on_each_member's_sign": {"agree": 4, "disagree": 0}, "on_each_pair's_order": {"agree": 6, "disagree": 0}, "mean_difference": -2.83, "mean_absolute_difference_as_percent_of_the_mean_size": 8.1, "mean_absolute_difference_in_changes_between_members_as_percent_of_their_mean_size": 13.3}, "LDA against r²SCAN+rVV10": {"on_each_member's_sign": {"agree": 4, "disagree": 0}, "on_each_pair's_order": {"agree": 6, "disagree": 0}, "mean_difference": -0.425, "mean_absolute_difference_as_percent_of_the_mean_size": 1.7, "mean_absolute_difference_in_changes_between_members_as_percent_of_their_mean_size": 12.8}}}, {"quantity": "the permittivity between fields of ±1 MV/cm along the most polarisable axis", "methods_and_checks": ["DFT in VASP at 0 K, in small ordered cells, from structures that the learned potential PET-MAD proposed. Each functional has its own relaxations. For such cells it has no check against measurements. A doped cell is one arrangement in one shape of cell, either of which can decide the sign of a change."], "members": [{"member": "C", "r²SCAN+rVV10": 24.2, "PBEsol": 26.4, "LDA": 24.5}, {"member": "Ce", "r²SCAN+rVV10": 31.1, "PBEsol": 34.5, "LDA": 32.3}, {"member": "Ge", "note": "Its own record lists a doubt.", "r²SCAN+rVV10": 31.0, "PBEsol": 33.5, "LDA": 31.2}, {"member": "Si", "r²SCAN+rVV10": 34.2, "PBEsol": 38.7, "LDA": 35.9}], "agreement": {"margin": 1.0, "all methods": {"on_each_member's_sign": {"agree": 4, "disagree": 0}, "on_each_pair's_order": {"agree": 5, "disagree": 0, "too_close_to_tell": 1}}, "PBEsol against r²SCAN+rVV10": {"on_each_member's_sign": {"agree": 4, "disagree": 0}, "on_each_pair's_order": {"agree": 5, "disagree": 0, "too_close_to_tell": 1}, "mean_difference": 3.15, "mean_absolute_difference_as_percent_of_the_mean_size": 10.5, "mean_absolute_difference_in_changes_between_members_as_percent_of_their_mean_size": 25.9}, "LDA against r²SCAN+rVV10": {"on_each_member's_sign": {"agree": 4, "disagree": 0}, "on_each_pair's_order": {"agree": 5, "disagree": 0, "too_close_to_tell": 1}, "mean_difference": 0.85, "mean_absolute_difference_as_percent_of_the_mean_size": 2.8, "mean_absolute_difference_in_changes_between_members_as_percent_of_their_mean_size": 17.9}}}, {"quantity": "the gap, in eV", "methods_and_checks": ["DFT in VASP at 0 K, in small ordered cells, from structures that the learned potential PET-MAD proposed. Each functional has its own relaxations, but for the hybrids and any G₀W₀, which are on the r²SCAN+rVV10 structures. Of the checks against measurements that bear on such cells, HSE06 passed 1 and missed none, as the members' records say. A doped cell is one arrangement in one shape of cell, either of which can decide the sign of a change."], "members": [{"member": "C", "r²SCAN+rVV10": 4.84, "PBEsol": 4.26, "LDA": 4.24, "HSE06": 5.93, "dielectric-dependent hybrid": 6.58}, {"member": "Ce", "r²SCAN+rVV10": 2.85, "PBEsol": 2.6, "LDA": 2.62, "HSE06": 4.62, "dielectric-dependent hybrid": 5.04}, {"member": "Ge", "note": "Its own record lists a doubt.", "r²SCAN+rVV10": 4.76, "PBEsol": 3.96, "LDA": 4.17, "HSE06": 5.84, "dielectric-dependent hybrid": 6.35}, {"member": "Si", "r²SCAN+rVV10": 4.58, "PBEsol": 4.01, "LDA": 4.01, "HSE06": 5.66, "dielectric-dependent hybrid": 6.2}], "agreement": {"margin": 0.02, "all methods": {"on_each_member's_sign": {"agree": 4, "disagree": 0}, "on_each_pair's_order": {"agree": 5, "disagree": 1}}, "PBEsol against r²SCAN+rVV10": {"on_each_member's_sign": {"agree": 4, "disagree": 0}, "on_each_pair's_order": {"agree": 5, "disagree": 1}, "mean_difference": -0.55, "mean_absolute_difference_as_percent_of_the_mean_size": 12.9, "mean_absolute_difference_in_changes_between_members_as_percent_of_their_mean_size": 27.0}, "LDA against r²SCAN+rVV10": {"on_each_member's_sign": {"agree": 4, "disagree": 0}, "on_each_pair's_order": {"agree": 6, "disagree": 0}, "mean_difference": -0.497, "mean_absolute_difference_as_percent_of_the_mean_size": 11.7, "mean_absolute_difference_in_changes_between_members_as_percent_of_their_mean_size": 18.4}, "HSE06 against r²SCAN+rVV10": {"on_each_member's_sign": {"agree": 4, "disagree": 0}, "on_each_pair's_order": {"agree": 6, "disagree": 0}, "mean_difference": 1.25, "mean_absolute_difference_as_percent_of_the_mean_size": 29.5, "mean_absolute_difference_in_changes_between_members_as_percent_of_their_mean_size": 33.8}, "dielectric-dependent hybrid against r²SCAN+rVV10": {"on_each_member's_sign": {"agree": 4, "disagree": 0}, "on_each_pair's_order": {"agree": 6, "disagree": 0}, "mean_difference": 1.79, "mean_absolute_difference_as_percent_of_the_mean_size": 41.9, "mean_absolute_difference_in_changes_between_members_as_percent_of_their_mean_size": 31.2}}}]}